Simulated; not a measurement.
{"what": "Decomposition of Ti(C6H6)2 in the gas", "formula": "TiC12H12", "abbreviations": {"C6H6": "benzene, C6H6"}, "about": "The first step by which one uncharged molecule falls into two, in the gas, which competes with atomic layer deposition. Routes of several steps, chains of radicals, reactions between molecules and those on surfaces weren't searched, and any of them can be far faster. The molecule is a precursor, a co-reactant or a possible by-product of a cycle that deposits a conductor, and may never have been made. Formulas show which atoms are joined, and no multiple bonds.", "method": {"program": "The DFT code, in Gaussian basis sets, with all electrons and scalar relativity (X2C), but for the values that are marked as in plane waves.", "search": "The learned potential OrbMol-v2 searched each species' shapes, conformers and spins. It also ranked the breaking of every bond outside a ring, and the usual eliminations, in which an atom or group moves through a ring of up to six to another that then leaves. It sought the saddles of up to six with low products. DFT followed the loss of each ligand from a metal, and what the potential found likeliest of the rest. Retro-ene steps, those that break two bonds of a ring, and most within one alkyl group weren't searched.", "structures": "The lowest few forms of each low spin, and the saddles, were relaxed in PBE0-D3(BJ), which also gave the harmonic vibrations. That used x2c-TZVPPall on C and H, and the energies' basis on other atoms.", "energies": "Single points on those structures, each with a search for lower electronic states, in x2c-TZVPPall (quadruple zeta from K on) with added diffuse functions, and with no counterpoise correction. Open shells are unrestricted, and so is a singlet where that lowers it. Each species has the spin that is lowest in ωB97M-V, which is the main method, and a saddle has the molecule's. ωB97M(2) is a double hybrid, which can fail badly for a partly filled d shell.", "CCSD(T)": "On restricted Hartree–Fock orbitals, in x2c-TZVPPall, plus MP2's change on going to x2c-QZVPPall with added diffuse functions. Hf to Hg instead have cc-pwCVTZ-PP and cc-pwCVQZ-PP, with core potentials. The valence is correlated, with any shells just under it. It isn't extrapolated to a complete basis.", "plane_waves": "Four functionals that are used on metals' surfaces are shown for comparison, and enter no rate. They are PAW single points on the same structures and spins, with 10 Å or more between periodic images, and cutoffs centred on 510 or 570 eV. RPBE has no dispersion, and optB88-vdW is close kin to rev-vdW-DF2, so their agreement shows little.", "thermal_terms": "An ideal gas of rigid rotors with unscaled harmonic vibrations, in one conformer. The entropy of modes under about 100 cm⁻¹ is damped by Grimme's formula. All the methods share these terms, and the spin–orbit shift.", "charges_and_bond_orders": "Intrinsic charges come from the DFT code's own form of intrinsic atomic orbitals, and bond orders are Wiberg–Mayer indices in similar orbitals.", "rates": "A channel with a saddle has transition-state theory's rate, with no tunnelling. One without is a rough ceiling, as no path was calculated: the equilibrium constant, times the rate at which its products would rejoin at every collision of hard spheres 5 Å across. That ceiling and kT/h cap every channel. A barrier to rejoining, a change of spin or the need to line up can make the real rate lower by powers of ten. Each is then slowed to 100 Pa of N2 by Lindemann and Hinshelwood's formula, with strong collisions and harmonic states. They're forward rates alone, and an error of 10 kJ/mol changes one 8-fold at 300 °C. The shared entropies' error can be tenfold too, and isn't in the spread."}, "check_against_measurements": "On 25 measured binding enthalpies of neutral ligands (mostly CO on transition metals, and amines and ethers on group 13), ωB97M-V is off by a mean of 13 kJ/mol (12%), and misses the marks that were set beforehand. Those had too few cases like this molecule's fastest channel to check it. Against 5 measured rates of silanes' and aluminium alkyls' eliminations at high pressure, the rates were off by a mean factor of 18.1 in ωB97M-V, 19.8 in PBE0-D3(BJ) and 86.0 in r²SCAN-D4. As free-energy barriers, in ωB97M-V, 8 differences between them of over 0.2 eV (0.68 on average) were 29% off, and 100% had the right sign. So ωB97M-V missed our pass mark (tenfold, with differences under 50% off and 85% right in sign). No transition metal's rate was checked, nor the slowing at low pressure.", "searched": {"starts_of_the_molecule": 82, "channels_ranked_by_the_learned_potential": 2, "saddles_sought": 0, "saddles_that_it_found": 0}, "doubts": ["Some of these results are doubtful; see the notes after them."], "channels": [{"reaction": "Ti(C6H6)2 → Ti(C6H6) + C6H6", "how": "a ligand leaves the metal", "products_less_the_molecule": {"enthalpy_at_298_K_kJ_per_mol": {"ωB97M-V": 280.8, "PBE0-D3(BJ)": 302.2, "r²SCAN-D4": 312.4, "ωB97M(2)": 351.3, "CCSD(T)": 355.3}, "agreement": "They agree on its sign, and span 75 kJ/mol, or 27% of ωB97M-V's.", "the_same_in_plane_waves": {"rev-vdW-DF2": 327.4, "r²SCAN+rVV10": 319.2, "optB88-vdW": 318.4, "RPBE": 250.6}, "PBE0-D3(BJ)_entropy_at_298_K_and_1_bar_J_per_mol_K": 198}, "spin": "Reaching the products' lowest spins needs a change of spin, whose crossing wasn't calculated.", "ceiling_on_the_forward_rate_at_300_°C": {"log10_per_s_in_100_Pa_of_N2": {"ωB97M-V": -5.3, "PBE0-D3(BJ)": -7.3, "r²SCAN-D4": -8.2, "ωB97M(2)": -11.7, "CCSD(T)": -12.1}, "in_ωB97M-V": {"at_high_pressure": {"log10_per_s": -5.3, "Arrhenius_energy_kJ_per_mol": 281, "log10_of_the_prefactor_per_s": 20.3}, "log10_of_the_share_of_10_Pa_of_this_reactant_that_this_step_alone_would_split_at_equilibrium": -5.5}}}], "these_channels_together": {"conditions": "10 Pa of the vapour in 100 Pa of N2. In ωB97M-V at 300 °C the fastest is Ti(C6H6)2 → Ti(C6H6) + C6H6, which has only a ceiling. It's for single molecules, with no oligomer counted.", "fastest_of_them_at_300_°C": "the same in every method", "log10_of_the_ceiling_on_the_forward_rate_per_s": {"100 °C": {"ωB97M-V": -19.1, "PBE0-D3(BJ)": -22.1, "r²SCAN-D4": -23.5, "ωB97M(2)": -28.9, "CCSD(T)": -29.5}, "200 °C": {"ωB97M-V": -10.7, "PBE0-D3(BJ)": -13.1, "r²SCAN-D4": -14.2, "ωB97M(2)": -18.5, "CCSD(T)": -18.9}, "300 °C": {"ωB97M-V": -5.3, "PBE0-D3(BJ)": -7.3, "r²SCAN-D4": -8.2, "ωB97M(2)": -11.7, "CCSD(T)": -12.1}, "400 °C": {"ωB97M-V": -1.5, "PBE0-D3(BJ)": -3.2, "r²SCAN-D4": -4.0, "ωB97M(2)": -7.0, "CCSD(T)": -7.3}}, "spread_across_methods_in_powers_of_ten": {"100 °C": 10.4, "200 °C": 8.2, "300 °C": 6.8, "400 °C": 5.8}, "°C_at_which_the_ceiling_on_the_forward_rate_reaches_0.01_per_s": {"ωB97M-V": 385, "PBE0-D3(BJ)": 435, "r²SCAN-D4": 460, "ωB97M(2)": 550, "CCSD(T)": 560}, "°C_at_which_Ti(C6H6)2 → Ti(C6H6) + C6H6_alone_would_split_1%_of_10_Pa_of_its_reactant_at_equilibrium": {"ωB97M-V": 515, "PBE0-D3(BJ)": 575, "r²SCAN-D4": 605, "ωB97M(2)": 715, "CCSD(T)": 725}}, "species": [{"species": "Ti(C6H6)2", "spin_in_ωB97M-V": "singlet", "spins_relaxed_in_DFT": ["singlet", "triplet", "quintet"], "in_PBE0-D3(BJ)": {"ligands": [{"ligand": "C6H6", "count": 2, "distances_Å": {"Ti–C": [2.229, 2.229, 2.229, 2.229, 2.23, 2.23]}, "summed_bond_order": 1.98, "intrinsic_charge_e": -0.44}], "centre's_charge_e": {"intrinsic": 0.89, "Bader": 1.49}, "dipole_moment_D": 0.0, "highest_filled_level_eV": -4.35, "orbital_gap_eV": 3.21, "zero_point_energy_kJ_per_mol": 530.1, "entropy_at_298_K_J_per_mol_K": 394, "atoms_Å": "Ti 0.000 0.000 0.000; C 0.188 -0.294 2.202; H 0.771 -1.040 2.722; C 0.774 0.953 1.861; H 1.803 1.155 2.122; C 0.023 1.916 1.141; H 0.479 2.852 0.853; C -1.314 1.633 0.760; H -1.876 2.353 0.183; C -1.900 0.386 1.100; H -2.906 0.158 0.782; C -1.148 -0.577 1.821; H -1.583 -1.538 2.052; C -0.024 -1.920 -1.133; H -0.481 -2.854 -0.841; C 1.313 -1.636 -0.755; H 1.874 -2.354 -0.175; C 1.899 -0.391 -1.101; H 2.906 -0.162 -0.784; C 1.148 0.570 -1.825; H 1.582 1.530 -2.059; C -0.190 0.286 -2.203; H -0.772 1.030 -2.726; C -0.776 -0.959 -1.857; H -1.804 -1.162 -2.117"}}, {"species": "Ti(C6H6)", "spin_in_ωB97M-V": "triplet", "spins_relaxed_in_DFT": ["singlet", "triplet", "quintet"], "other_low_spins'_electronic_energies_over_it_kJ_per_mol": {"quintet": {"ωB97M-V": 9.1, "PBE0-D3(BJ)": -4.0, "r²SCAN-D4": -3.7, "ωB97M(2)": -1.3}, "broken-symmetry singlet": {"ωB97M-V": 24.1, "PBE0-D3(BJ)": 24.4, "r²SCAN-D4": 25.2, "ωB97M(2)": 17.2}}, "in_PBE0-D3(BJ)": {"ligands": [{"ligand": "C6H6", "count": 1, "distances_Å": {"Ti–C": [2.12, 2.12, 2.226, 2.226, 2.227, 2.227]}, "summed_bond_order": 2.54, "intrinsic_charge_e": -0.76}], "centre's_charge_e": {"intrinsic": 0.75, "Bader": 1.12}, "atoms_Å": "Ti 0.000 0.000 0.000; C -1.796 0.917 0.656; H -2.852 0.697 0.587; C -1.188 1.866 -0.253; H -1.761 2.240 -1.094; C 0.153 2.218 -0.123; H 0.613 2.862 -0.863; C 0.971 1.643 0.924; H 1.992 1.968 1.058; C 0.280 0.952 1.993; H 0.835 0.632 2.866; C -1.062 0.600 1.863; H -1.538 0.009 2.636"}}, {"species": "C6H6", "spin_in_ωB97M-V": "singlet", "in_PBE0-D3(BJ)": {"bond_lengths_Å": {"C–H": [1.08], "C–C": [1.39]}, "atoms_Å": "C 0.000 0.000 0.000; H -0.097 1.039 -0.291; C 0.476 -0.326 1.262; H 0.750 0.459 1.957; C 0.600 -1.657 1.634; H 0.972 -1.911 2.620; C 0.249 -2.661 0.744; H 0.346 -3.701 1.035; C -0.227 -2.336 -0.518; H -0.501 -3.120 -1.212; C -0.351 -1.005 -0.890; H -0.722 -0.750 -1.875"}}], "relaxed_again_in_plane_waves": {"method": "From the same search, relaxed in rev-vdW-DF2 with the spin held, and with vibrations by finite differences. Its entropy is harmonic, at 1 bar, with softer modes raised to 50 cm⁻¹.", "species": [{"species": "Ti(C6H6)2", "in_rev-vdW-DF2": {"spin": "singlet", "entropy_at_298_K_J_per_mol_K": 416, "wavenumbers_cm⁻¹_(imaginary_as_negative)": "42 51 52 252 300 301 394 394 406 433 433 449 449 593 594 594 600 600 604 683 697 734 734 734 735 782 783 807 807 851 853 943 943 974 974 974 974 1005 1020 1092 1092 1109 1112 1125 1125 1297 1297 1356 1365 1400 1400 1401 1401 1404 1404 1471 1471 3102 3104 3108 3108 3109 3109 3120 3120 3120 3121 3128 3128"}, "other_low_spins'_electronic_energies_over_it_kJ_per_mol": {"triplet": {"rev-vdW-DF2": 60.2, "r²SCAN+rVV10": 41.7, "optB88-vdW": 54.2, "RPBE": 47.2}}}]}, "notes_on_the_results": {"doubts": ["The fastest channel, Ti(C6H6)2 → Ti(C6H6) + C6H6, needs a change of spin, so its real rate may be lower by many powers of ten.", "ωB97M-V's energy of Ti(C6H6)2 → Ti(C6H6) + C6H6 is 75 kJ/mol below CCSD(T)'s 360 (both electronic), so the main value is unsure.", "The energy of Ti(C6H6)2 → Ti(C6H6) + C6H6 by ωB97M(2) lies 39 kJ/mol outside the other functionals' 286 to 318 (all electronic). Either side may be wrong.", "The DFT code warned of Ti(C6H6) in CCSD(T) (reference not lowest), so that method's value is less sure.", "The methods disagree on the spin of Ti(C6H6): the quintet is lower in PBE0-D3(BJ) and r²SCAN-D4 and ωB97M(2). Every value is for the triplet."]}, "run_times": ["search over shapes, conformers and spins, with the learned potential OrbMol-v2 (25 atoms): 253 s on 16 vCPUs (AMD EPYC).", "rev-vdW-DF2 relaxations and vibrations in plane waves, in the DFT code (25 atoms): 1,373 s on 16 vCPUs (AMD EPYC).", "single points in four functionals in plane waves, in the DFT code, 3 runs (25 atoms): 77 to 213 s each on 16 vCPUs (AMD EPYC).", "PBE0-D3(BJ) relaxations and vibrations, in the DFT code (25 atoms): 464 s on 16 vCPUs (AMD EPYC).", "single points in four functionals, with PBE0's charges and bond orders, in the DFT code (25 atoms): 683 s on 16 vCPUs (AMD EPYC).", "survey of the ways to fall apart, with the learned potential OrbMol-v2 (25 atoms): 87 s on 16 vCPUs (AMD EPYC).", "CCSD(T) in a triple-zeta basis, and MP2 in a quadruple-zeta one, in the DFT code (25 atoms): 59 s on one H200.", "search over shapes, conformers and spins, with the learned potential OrbMol-v2, 2 runs (12 to 13 atoms): 27 to 123 s each on 4 vCPUs (AMD EPYC).", "PBE0-D3(BJ) relaxations and vibrations, in the DFT code (13 atoms): 662 s on 8 vCPUs (AMD EPYC).", "single points in four functionals, with PBE0's charges and bond orders, in the DFT code, 3 runs (13 atoms): 362 to 538 s each on 8 vCPUs (AMD EPYC).", "CCSD(T) in a triple-zeta basis, and MP2 in a quadruple-zeta one, in the DFT code, 3 runs (12 to 13 atoms): 22 to 3,300 s each on 16 vCPUs (AMD EPYC, Intel Xeon).", "single points in four functionals in plane waves, in the DFT code, 2 runs (12 to 13 atoms): 73 to 171 s each on 8 vCPUs (AMD EPYC).", "PBE0-D3(BJ) relaxations and vibrations, in the DFT code (12 atoms): 21 s on 4 vCPUs (AMD EPYC).", "single points in four functionals, with PBE0's charges and bond orders, in the DFT code (12 atoms): 38 s on 4 vCPUs (AMD EPYC)."]}